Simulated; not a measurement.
{"formula": "Ca3Ti2Si3O12", "space_group": "Ia-3d", "property": "effective masses", "method": {"name": "r²SCAN+U without spin–orbit coupling or phonons, as the bare bands' conductivity masses, averaged over each edge's carriers at 300 K", "program": "The DFT code and BoltzTraP2 26.3.1"}, "notes": ["The distance to the next band is the least at one k-point, among the states within 0.1 eV of the edge.", "The moments are held in their order, which a real crystal may have lost at 300 K. Another order, even of nearly the same energy, can halve or double a heavy mass.", "These masses can depend strongly on the U, and with the same U two codes differed by a quarter in one of our tests. Real carriers in such a crystal may hop as small polarons, which are left out.", "The remaining notes are on the crystal's structure and ground state.", "r²SCAN+U can choose the wrong magnetic order, or give one to a crystal that really has none.", "A U can give moments to a compound with one d electron that really has none, as it does the metal SrVO₃, and VO₂, whose ions really pair."], "caution": "Some of these results are doubtful; see the notes after them.", "values": {"electron_mass_mₑ": 15, "electron_density_of_states_mass_mₑ": 17, "effective_density_of_conduction_states_at_300_K_per_cm3": 1.8e+21, "conduction_bottom_at": "H", "distance_to_the_next_conduction_band_of_its_spin_eV": 0.0, "hole_mass_mₑ": 26, "hole_density_of_states_mass_mₑ": 10, "effective_density_of_valence_states_at_300_K_per_cm3": 8.3e+20, "valence_top_at": "H", "distance_to_the_next_valence_band_of_its_spin_eV": 0.0}, "structure": {"cell": {"a": 12.166}, "sites": [["Ca", "24c", 0.125, 0, 0.25], ["Ti", "16a", 0, 0, 0], ["Si", "24d", 0.375, 0, 0.25], ["O", "96h", 0.0403, 0.0485, 0.6567]], "relaxed_in": "r²SCAN+U (U = 1.4 eV on Ti)", "starting_structure": "a calculated one from the Materials Project"}, "ground_state": {"method": "r²SCAN+U", "program": "dft", "energy_above_hull_meV_per_atom": 0, "magnetic_order": "antiferromagnetic", "kind_of_order_is_decided_in_this_method": false}, "notes_on_the_results": {"notes": ["Three bands of one spin meet at the conduction bottom, to within 5 meV.", "The remaining notes are on the crystal's structure and ground state.", "The magnetic order is undecided, since the lowest states are too close to rank with confidence.", "The gap depends on the order: in r²SCAN+U and on the same k-points, another state, with a net moment of 0.5 μB per formula unit, has a gap that is 0.06 eV narrower."], "on_the_method": {"known_error": "We have no test on magnets or on bands as narrow as its electrons' and holes', whose masses depend strongly on the functional and the U, and whose real carriers often hop as small polarons."}}, "run_times": {"this_property": ["r²SCAN+U single point with band energies, 5 runs (80 atoms, 4×4×4 k-mesh, spin-polarised): from 26 s (bands at 8 k-points) to 11 min (bands at 320 k-points) on 16 vCPUs, summing to 19 min.", "BoltzTraP2, band interpolation and Boltzmann transport (80 atoms, 24 bands, 71 irreducible k-points): 6 s on 4 vCPUs (AMD EPYC).", "Together these used 5.1 vCPU-hours."]}}